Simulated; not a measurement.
{"material": "amorphous SiO₂/largely crystalline HfO₂ with an oxide layer of 50% C and 50% Sr", "family": "dipole layers between amorphous silica and largely crystalline hafnia", "design": {"dopant": "C", "codopant": "Sr", "share": 50}, "added_cations_1e14_per_cm2": {"C": 3.63, "Sr": 3.63}, "method": "Learned potentials made this structure. NEP89 quenched the two films, and PET-MAD relaxed them, and then, with every mass set to 25 u, melted the middle of the stack at 5000 K, held it at 3200 K for 4.5 ps, cooled it to 1400 K in 9 ps and then to 100 K, and relaxed it. r²SCAN at 500 eV (PAW, Γ point, dipole correction) then relaxed it for up to 12 steps, towards 0.12 eV/Å. Atoms tagged 0 stayed where the potentials put them, and those tagged 2 moved as one body. The undoped stacks' and crystalline oxides' values were calculated beforehand in the DFT code, with the same PAW files. A threshold shift is the vacuum step of a blank, which is the same stack with a layer of HfO₂, less this stack's. In trials with C alone, no chain of bonds joined the silica to the hafnia in 12 of 16 cells. The shift of such a cell is that of two separate faces with the oxide between them, and not of a bonded gate stack. About half of the carbon was free CO₂.", "check_against_measurements": "This method missed its check: for six elements, differences between mean shifts were 0.32 V off, where 0.25 was allowed and predicting no change gives 0.44. That supports a large change's direction, and not its size. The other quantities are unchecked. No measured shift was compared for C. Measured with Sr alone, in other stacks: the most negative of five caps of unknown dose (Kirsch et al., Applied Physics Letters, 2008), whose shifts were 0.25 to 0.6 V in size (Sivasubramani et al., VLSI Symposium 2007).", "limits": "There is no silicon channel, gate metal or fixed charge, and the layer was put at the interface by hand. The potentials have no explicit long-range electrostatics. PET-MAD's energies favour large dipoles more than r²SCAN's do, so it probably exaggerates differences between layers. The slab's free faces can set its gap. The melt's height is fixed by an assumed volume for each oxide, which the added thickness mostly repeats.", "note": "This is one small glass. Its step scatters from glass to glass by 0.6 to 1.2 V, depending on the layer, so only the mean of many is a prediction. A state's shares are as the DFT code divides it among the atoms, and another division would give other shares.", "zero_of_the_shifts": "The blank only adds HfO₂ to HfO₂, which should shift nothing, yet its vacuum step lies 0.26 ± 0.05 V from that of the stack with no layer, for an unknown cause. So the zero of these shifts is unsure by about that much, and those from the blank were mostly more negative than the measured ones.", "threshold_shift_of_all_cells_V": {"mean": -0.908, "standard_error": 0.102, "cells": 125, "mean_from_the_stack_with_no_layer": -0.639}, "r2SCAN": {"vacuum_step_hafnia_less_silica_eV": 1.366, "slab_gap_eV": 1.452, "highest_filled_state_shares": {"Si": 0.03, "O": 0.95, "Hf": 0.01, "Sr": 0.01, "C": 0.0}, "lowest_empty_state_shares": {"Si": 0.47, "O": 0.53, "Hf": 0.0, "Sr": 0.0, "C": 0.0}, "threshold_shift_V": -3.161, "largest_force_left_eV_per_angstrom": 1.776, "dopants": {"C": {"effective_coordination_number": 2.71, "oxygen_bond_angstrom": 1.253, "share_of_its_oxygens_on_Si": 0.0, "share_of_its_oxygens_on_Hf": 0.45}, "Sr": {"effective_coordination_number": 5.64, "oxygen_bond_angstrom": 2.547, "share_of_its_oxygens_on_Si": 0.38, "share_of_its_oxygens_on_Hf": 0.48}}, "Si_O_Si_bridges": 45, "oxygens_on_one_Si": 5, "O_O_bonds": 0}, "structure_from_the_learned_potentials": {"cell_angstrom": [10.5, 10.5, 30.0], "elements": "Si O O Si O O Si O O O O O O O O O O O Si Si O Si O O O O Si Si O O Si O O Si Si O Si O Si Si O O O O Si Si O O O O O O O Si Si O O O Si Si Si O O Si O O O Si O O O Si O O O O Hf O O O O Hf O O O O Hf O O O O O O Hf O Hf O O Hf O O O O Hf Hf Hf Hf Hf O Hf Hf Hf Hf O Hf Hf Hf O Hf O O O O Hf O Hf O O O O O O O O O O Hf O O Hf O Hf O O Sr O C Sr C Sr O O C O O Sr O O O C O O O O", "tags": "00100110100011011001000010011011101100100111100001101101110010010111010111121121111211222212122221221222112121112122112211122111221212221122211211111111111111111111", "positions_angstrom": [[9.808, 4.388, 6.226], [6.827, 3.411, 8.02], [8.631, 7.301, 12.746], [0.954, 9.727, 6.673], [6.502, 7.398, 5.677], [4.731, 6.574, 10.199], [2.968, 4.472, 9.374], [2.878, 5.903, 8.582], [8.63, 7.635, 10.015], [0.759, 0.532, 5.688], [5.803, 4.938, 6.229], [9.678, 7.114, 7.681], [5.241, 5.167, 12.435], [4.674, 10.372, 11.216], [9.866, 4.404, 7.841], [3.528, 8.614, 9.323], [9.323, 1.777, 12.15], [4.779, 7.23, 7.515], [6.358, 0.833, 6.661], [8.769, 0.469, 11.352], [8.28, 4.0, 5.832], [10.03, 7.358, 6.118], [0.396, 3.266, 5.733], [7.738, 0.859, 7.56], [6.352, 4.182, 10.356], [0.888, 8.255, 5.992], [6.811, 3.658, 6.423], [9.371, 7.912, 11.497], [2.26, 9.426, 11.399], [4.859, 0.7, 7.378], [10.444, 3.76, 9.171], [3.071, 6.983, 12.263], [5.518, 2.418, 12.156], [3.263, 0.778, 7.812], [5.788, 3.219, 9.209], [3.113, 4.694, 10.966], [3.914, 7.117, 8.858], [10.159, 9.804, 7.695], [5.761, 1.065, 11.221], [6.037, 6.415, 6.873], [4.265, 3.652, 8.839], [10.147, 4.074, 13.335], [5.834, 1.692, 9.718], [1.525, 3.697, 9.179], [4.051, 5.917, 11.535], [0.844, 1.93, 6.538], [7.196, 6.24, 8.031], [6.655, 10.052, 5.68], [10.175, 5.834, 5.552], [3.578, 5.075, 16.572], [0.477, 7.505, 11.384], [2.39, 1.992, 7.101], [0.923, 3.373, 15.692], [3.38, 9.878, 10.354], [7.415, 8.677, 6.075], [9.432, 9.578, 11.803], [9.68, 3.772, 10.556], [3.067, 0.706, 9.424], [9.21, 0.554, 8.207], [8.287, 7.394, 8.45], [9.243, 3.395, 12.219], [6.299, 2.237, 5.817], [8.869, 8.301, 5.43], [1.771, 8.091, 12.239], [10.222, 1.77, 7.738], [7.699, 3.938, 12.514], [7.18, 0.395, 11.562], [6.168, 3.9, 11.926], [7.6, 8.695, 7.717], [9.131, 0.695, 9.785], [2.43, 9.941, 7.341], [10.477, 4.415, 15.003], [0.536, 5.969, 15.236], [8.765, 0.736, 15.334], [5.655, 4.193, 16.338], [6.266, 8.953, 24.558], [7.354, 8.558, 17.57], [0.24, 8.109, 17.084], [2.768, 8.956, 24.56], [10.195, 2.655, 20.22], [7.78, 1.638, 19.289], [0.154, 9.061, 18.84], [1.786, 7.956, 19.621], [4.512, 6.55, 22.556], [4.767, 4.211, 18.903], [1.304, 0.157, 18.821], [4.511, 2.553, 24.132], [9.764, 6.514, 24.517], [1.014, 9.275, 22.747], [2.764, 3.701, 24.57], [4.147, 1.321, 15.406], [6.262, 1.26, 24.503], [8.25, 7.605, 15.979], [2.765, 10.39, 23.027], [1.007, 1.305, 22.547], [6.266, 10.391, 23.03], [4.51, 1.3, 22.547], [9.543, 5.203, 20.908], [9.766, 10.394, 23.033], [9.766, 8.958, 24.565], [2.759, 2.462, 20.167], [4.515, 9.273, 22.741], [8.015, 1.304, 22.551], [4.516, 7.807, 24.137], [1.128, 1.372, 20.441], [7.924, 10.401, 20.175], [1.012, 2.552, 24.137], [6.306, 3.02, 17.997], [6.259, 3.701, 24.56], [0.818, 6.178, 20.268], [8.032, 6.707, 20.277], [8.245, 3.251, 20.451], [8.017, 7.807, 24.138], [5.075, 1.545, 18.561], [6.263, 5.141, 23.036], [2.763, 5.142, 23.042], [4.542, 5.546, 20.28], [7.705, 4.201, 18.869], [1.015, 7.809, 24.142], [9.762, 1.262, 24.508], [3.23, 9.037, 17.325], [3.001, 10.396, 20.879], [8.189, 6.712, 18.264], [9.764, 5.144, 23.043], [8.018, 6.553, 22.555], [9.75, 6.296, 16.958], [6.437, 5.595, 20.948], [6.064, 0.131, 20.944], [8.015, 4.027, 22.75], [8.019, 9.276, 22.745], [0.534, 5.536, 18.4], [2.765, 6.514, 24.513], [7.192, 8.47, 19.807], [2.76, 1.259, 24.498], [1.014, 4.028, 22.755], [6.268, 6.511, 24.508], [3.432, 9.031, 19.456], [9.847, 10.408, 20.858], [4.51, 4.024, 22.745], [8.013, 2.555, 24.137], [9.762, 3.704, 24.569], [4.72, 1.785, 20.475], [2.604, 5.321, 20.875], [1.01, 6.555, 22.559], [9.718, 9.047, 14.664], [7.268, 1.962, 16.455], [7.756, 0.83, 16.073], [2.637, 7.19, 15.494], [4.868, 0.764, 14.693], [2.223, 3.467, 17.718], [8.787, 9.718, 18.353], [7.11, 10.246, 16.424], [4.502, 8.923, 17.032], [1.437, 8.452, 13.734], [4.919, 8.53, 15.938], [7.347, 5.967, 14.401], [9.019, 4.735, 15.749], [6.218, 2.958, 20.928], [4.39, 7.35, 19.643], [4.735, 5.067, 16.032], [9.873, 7.672, 20.211], [5.574, 0.212, 13.955], [5.29, 9.154, 18.047], [4.996, 5.934, 15.134]]}, "structure_after_r2SCAN": {"cell_angstrom": [10.5, 10.5, 30.0], "elements": "Si O O Si O O Si O O O O O O O O O O O Si Si O Si O O O O Si Si O O Si O O Si Si O Si O Si Si O O O O Si Si O O O O O O O Si Si O O O Si Si Si O O Si O O O Si O O O Si O O O O Hf O O O O Hf O O O O Hf O O O O O O Hf O Hf O O Hf O O O O Hf Hf Hf Hf Hf O Hf Hf Hf Hf O Hf Hf Hf O Hf O O O O Hf O Hf O O O O O O O O O O Hf O O Hf O Hf O O Sr O C Sr C Sr O O C O O Sr O O O C O O O O", "tags": "00100110100011011001000010011011101100100111100001101101110010010111010111121121111211222212122221221222112121112122112211122111221212221122211211111111111111111111", "positions_angstrom": [[9.808, 4.388, 6.226], [6.827, 3.411, 8.02], [8.615, 7.03, 12.563], [0.954, 9.727, 6.673], [6.502, 7.398, 5.677], [4.73, 6.567, 10.19], [2.971, 4.474, 9.38], [2.878, 5.903, 8.582], [8.65, 7.656, 9.975], [0.759, 0.532, 5.688], [5.803, 4.938, 6.229], [9.678, 7.114, 7.681], [5.248, 5.147, 12.434], [4.69, 10.358, 11.162], [9.866, 4.404, 7.841], [3.54, 8.621, 9.291], [9.402, 1.702, 12.029], [4.779, 7.23, 7.515], [6.358, 0.833, 6.661], [8.761, 0.379, 11.366], [8.28, 4.0, 5.832], [10.03, 7.358, 6.118], [0.396, 3.266, 5.733], [7.738, 0.859, 7.56], [6.339, 4.194, 10.35], [0.888, 8.255, 5.992], [6.811, 3.658, 6.423], [9.387, 7.825, 11.479], [2.255, 9.419, 11.367], [4.859, 0.7, 7.378], [10.453, 3.721, 9.144], [3.084, 6.986, 12.241], [5.461, 2.418, 12.09], [3.263, 0.778, 7.812], [5.789, 3.22, 9.217], [3.119, 4.691, 10.964], [3.914, 7.117, 8.858], [10.159, 9.804, 7.695], [5.763, 1.058, 11.202], [6.037, 6.415, 6.873], [4.265, 3.652, 8.839], [10.25, 4.019, 13.114], [5.857, 1.685, 9.691], [1.535, 3.691, 9.155], [4.065, 5.908, 11.541], [0.844, 1.93, 6.538], [7.196, 6.24, 8.031], [6.655, 10.052, 5.68], [10.175, 5.834, 5.552], [3.568, 4.546, 15.645], [0.506, 7.488, 11.33], [2.39, 1.992, 7.101], [0.848, 2.984, 15.387], [3.382, 9.87, 10.341], [7.415, 8.677, 6.075], [9.387, 9.48, 11.833], [9.63, 3.704, 10.471], [3.057, 0.705, 9.414], [9.21, 0.554, 8.207], [8.287, 7.394, 8.45], [9.254, 3.303, 12.137], [6.299, 2.237, 5.817], [8.869, 8.301, 5.43], [1.77, 8.078, 12.216], [10.222, 1.77, 7.738], [7.71, 3.82, 12.457], [7.169, 0.393, 11.568], [6.17, 3.876, 11.922], [7.6, 8.695, 7.717], [9.093, 0.568, 9.773], [2.43, 9.941, 7.341], [10.576, 4.215, 14.794], [0.77, 5.696, 15.038], [8.622, 0.943, 14.657], [5.792, 4.007, 15.711], [6.402, 8.835, 24.092], [7.572, 8.447, 17.229], [0.457, 8.034, 16.782], [2.904, 8.838, 24.094], [10.124, 2.589, 19.802], [7.775, 1.574, 18.801], [0.37, 9.03, 18.524], [2.02, 7.88, 19.218], [4.648, 6.432, 22.09], [4.733, 4.218, 18.073], [1.251, 0.292, 18.329], [4.646, 2.434, 23.666], [9.9, 6.396, 24.051], [1.15, 9.157, 22.281], [2.9, 3.583, 24.103], [3.605, 1.329, 15.343], [6.398, 1.141, 24.037], [8.516, 7.541, 15.679], [2.9, 10.272, 22.56], [1.142, 1.186, 22.081], [6.402, 10.272, 22.564], [4.646, 1.182, 22.08], [9.661, 5.13, 20.425], [9.901, 10.276, 22.567], [9.902, 8.84, 24.098], [2.809, 2.388, 19.757], [4.651, 9.155, 22.275], [8.15, 1.185, 22.084], [4.652, 7.688, 23.67], [1.104, 1.381, 19.988], [8.075, 10.415, 19.745], [1.148, 2.434, 23.671], [6.279, 2.864, 17.556], [6.395, 3.583, 24.094], [1.02, 6.085, 19.847], [8.212, 6.742, 19.953], [8.226, 3.326, 19.87], [8.153, 7.688, 23.671], [4.892, 1.422, 18.001], [6.398, 5.023, 22.57], [2.899, 5.024, 22.576], [4.751, 5.143, 19.768], [7.785, 4.06, 18.179], [1.151, 7.69, 23.676], [9.898, 1.144, 24.041], [3.402, 8.902, 17.074], [3.19, 10.267, 20.36], [8.348, 6.622, 17.947], [9.9, 5.026, 22.577], [8.153, 6.434, 22.089], [9.941, 6.204, 16.641], [6.695, 5.373, 20.438], [6.177, 0.019, 20.466], [8.151, 3.908, 22.284], [8.154, 9.157, 22.278], [0.732, 5.438, 18.02], [2.9, 6.395, 24.047], [7.37, 8.465, 19.414], [2.896, 1.141, 24.032], [1.149, 3.91, 22.289], [6.403, 6.393, 24.041], [3.816, 8.725, 19.149], [10.015, 10.32, 20.41], [4.646, 3.906, 22.278], [8.148, 2.437, 23.671], [9.898, 3.585, 24.103], [4.656, 1.497, 19.95], [2.794, 5.205, 20.422], [1.146, 6.437, 22.093], [9.915, 9.338, 14.798], [7.024, 1.703, 15.98], [7.724, 0.765, 15.489], [2.718, 7.021, 15.355], [4.406, 0.887, 14.624], [2.541, 2.956, 17.137], [8.981, 9.652, 17.946], [7.496, 10.028, 15.836], [4.647, 8.888, 16.601], [1.451, 8.443, 13.705], [4.939, 8.714, 15.408], [7.412, 5.897, 14.324], [9.137, 4.647, 15.493], [6.026, 2.952, 20.011], [4.686, 7.02, 19.259], [4.811, 4.857, 15.535], [10.083, 7.611, 19.862], [5.181, 0.434, 13.888], [5.524, 8.979, 17.595], [5.12, 6.046, 15.166]]}, "run_times": ["melt and quench of 2 cells with the learned potential PET-MAD, 64 runs (164 atoms): 3,120 to 6,365 s each on 4 vCPUs (AMD EPYC, Intel Xeon).", "r²SCAN relaxation, 126 runs (164 atoms): 110 to 1,113 s each on 16 vCPUs (AMD EPYC, Intel Xeon).", "HSE06 single point, 4 runs (164 atoms): 417 to 576 s each on 16 vCPUs (AMD EPYC)."]}